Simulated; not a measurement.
{"material": "amorphous SiO₂/largely crystalline HfO₂ with an oxide layer of 50% Be and 50% V, at 10.9×10¹⁴ cations/cm²", "family": "thinner and thicker dipole layers between amorphous silica and largely crystalline hafnia", "design": {"dopant": "V", "codopant": "Be", "share": 50, "cations": 12}, "added_cations_1e14_per_cm2": {"Be": 5.44, "V": 5.44}, "method": "Learned potentials made this structure. NEP89 quenched the two films, and PET-MAD relaxed them, and then, with every mass set to 25 u, melted the middle of the stack at 5000 K, held it at 3200 K for 4.5 ps, cooled it to 1400 K in 9 ps and then to 100 K, and relaxed it. r²SCAN at 500 eV (PAW, Γ point, dipole correction) then relaxed it for up to 12 steps, towards 0.12 eV/Å. Atoms tagged 0 stayed where the potentials put them, and those tagged 2 moved as one body. The undoped stacks' and crystalline oxides' values were calculated beforehand in the DFT code, with the same PAW files. A threshold shift is the vacuum step of a blank, which is the same stack with a layer of HfO₂, less this stack's. The blank's layer has as many cations as this one. What HSE06 adds to the blank is taken from a blank with eight. No cell was tested for whether bonds still join the silica to the hafnia.", "check_against_measurements": "At this dose the method failed its check. With La, Al and Y, mean shifts from the blank were 0.37 V off, where predicting no shift gives 0.29, though the three came out in the measured order. From the stack with no layer, which wasn't the check's zero, they were 0.20 V off. The measured values were interpolated or scaled from other doses, and the other elements and quantities are unchecked at this one. No measured shift was compared for Be. No measured shift was compared for V.", "limits": "There is no silicon channel, gate metal or fixed charge, and the layer was put at the interface by hand. The potentials have no explicit long-range electrostatics. PET-MAD's energies favour large dipoles more than r²SCAN's do, so it probably exaggerates differences between layers. The slab's free faces can set its gap. The melt's height is fixed by an assumed volume for each oxide, which the added thickness mostly repeats.", "note": "This is one small glass. Its step scatters from glass to glass by 0.6 to 1.2 V, depending on the layer, so only the mean of many is a prediction. A state's shares are as the DFT code divides it among the atoms, and another division would give other shares.", "zero_of_the_shifts": "The blank only adds HfO₂ to HfO₂, which should shift nothing, yet its vacuum step lies 0.41 ± 0.05 V from that of the stack with no layer, for an unknown cause. So the zero of these shifts is unsure by about that much, and those from the blank were mostly more negative than the measured ones. This layer's mean shift is negative from the blank and positive from the stack with no layer, so the calculation doesn't show which way it moves a threshold.", "threshold_shift_of_all_cells_V": {"mean": -0.042, "standard_error": 0.078, "cells": 124, "mean_from_the_stack_with_no_layer": 0.357}, "r2SCAN": {"vacuum_step_hafnia_less_silica_eV": 0.083, "slab_gap_eV": 1.608, "highest_filled_state_shares": {"O": 0.96, "Si": 0.0, "Hf": 0.04, "Be": 0.0, "V": 0.0}, "lowest_empty_state_shares": {"O": 0.26, "Si": 0.0, "Hf": 0.02, "Be": 0.01, "V": 0.71}, "threshold_shift_V": -1.481, "largest_force_left_eV_per_angstrom": 0.111, "dopants": {"Be": {"effective_coordination_number": 3.3, "oxygen_bond_angstrom": 1.585, "share_of_its_oxygens_on_Si": 0.19, "share_of_its_oxygens_on_Hf": 0.69}, "V": {"effective_coordination_number": 3.82, "oxygen_bond_angstrom": 1.718, "share_of_its_oxygens_on_Si": 0.0, "share_of_its_oxygens_on_Hf": 0.91}}, "Si_O_Si_bridges": 47, "oxygens_on_one_Si": 2, "O_O_bonds": 0}, "structure_from_the_learned_potentials": {"cell_angstrom": [10.5, 10.5, 30.0], "elements": "O Si O O O Si Si Si Si O O Si O O Si O O Si O O O Si O O O O O Si Si Si O O O O O Si O Si O Si O O O Si Si O O O Si Si O O Si O Si O O O O O O Si O O Si O O O O O O Si Hf O O Hf O Hf O Hf O O Hf O Hf O O O O O Hf Hf Hf O O Hf O O O Hf O Hf O Hf O O O O Hf Hf Hf Hf O Hf O O O Hf O O O O O Hf O Hf O O O O Hf O O O O Hf O O O O O Hf O O O O O O O O Be Be O O O O V O Be O O O V Be Be Be V V O O O V V O O O O", "tags": "000101101000011110101101111000110100010111000001100111101000011001010111222211211122221111112221221122221111221112222112212122111112211121222211111111111111111111111111111111111", "positions_angstrom": [[9.705, 2.914, 5.309], [5.353, 4.503, 6.719], [2.316, 9.972, 5.833], [6.183, 3.754, 10.614], [0.91, 6.389, 7.649], [9.143, 6.209, 11.839], [5.045, 9.449, 11.547], [0.956, 6.766, 6.05], [1.486, 7.163, 11.683], [6.154, 0.969, 7.915], [7.594, 1.298, 5.747], [10.492, 2.656, 8.459], [0.578, 3.699, 7.363], [7.779, 8.628, 10.306], [4.99, 2.77, 11.131], [1.535, 7.25, 10.076], [2.187, 10.082, 10.198], [9.18, 1.547, 6.085], [5.26, 9.874, 9.983], [6.654, 5.392, 6.34], [1.037, 3.597, 11.706], [2.299, 10.018, 11.826], [1.204, 1.643, 8.837], [6.428, 9.157, 20.969], [7.97, 7.248, 12.523], [5.547, 2.331, 12.56], [9.098, 4.602, 12.092], [7.882, 5.614, 7.346], [3.874, 9.891, 6.37], [2.011, 6.292, 8.835], [0.03, 6.853, 12.315], [6.386, 6.32, 9.945], [5.508, 2.968, 6.202], [2.328, 5.799, 12.164], [10.183, 0.298, 5.736], [0.75, 9.684, 6.299], [4.953, 0.424, 5.667], [7.734, 7.181, 9.6], [9.308, 1.839, 7.684], [2.307, 4.426, 11.183], [10.154, 0.081, 10.217], [3.667, 3.671, 11.466], [0.666, 5.363, 5.227], [6.073, 1.426, 6.349], [3.725, 6.947, 6.532], [9.153, 5.271, 6.501], [5.13, 4.514, 8.34], [2.181, 4.866, 9.618], [9.956, 3.372, 11.403], [10.303, 4.247, 6.042], [4.221, 5.457, 6.075], [9.864, 3.338, 9.785], [0.975, 0.088, 9.256], [6.495, 9.676, 12.307], [6.312, 4.775, 9.414], [3.804, 10.355, 7.934], [9.483, 1.947, 12.014], [2.442, 7.147, 5.596], [4.506, 8.368, 6.295], [0.769, 9.697, 7.932], [0.193, 8.203, 5.833], [7.831, 8.888, 11.92], [4.619, 7.95, 11.896], [7.91, 7.113, 7.996], [4.909, 0.551, 8.884], [1.97, 8.515, 12.36], [7.689, 4.542, 8.567], [4.562, 1.81, 9.876], [3.37, 6.848, 8.129], [3.827, 10.404, 12.18], [9.01, 6.405, 10.249], [10.058, 0.439, 11.808], [0.901, 6.549, 24.335], [0.892, 2.547, 22.767], [0.9, 5.072, 22.951], [4.398, 1.295, 24.347], [9.384, 1.28, 20.492], [0.7, 9.824, 16.417], [2.65, 5.398, 24.767], [0.644, 2.238, 20.792], [0.526, 0.884, 17.715], [8.906, 5.989, 17.471], [6.148, 3.958, 23.241], [6.15, 0.147, 24.773], [0.897, 1.292, 24.346], [7.896, 10.326, 22.952], [6.239, 3.982, 20.979], [9.291, 6.161, 20.644], [1.835, 4.645, 14.797], [8.295, 8.187, 19.261], [5.665, 3.436, 14.255], [2.745, 2.95, 18.663], [7.899, 6.548, 24.337], [4.395, 7.796, 22.759], [0.898, 10.327, 22.945], [5.101, 6.332, 15.718], [2.647, 2.589, 24.721], [7.894, 2.548, 22.761], [2.572, 3.262, 21.084], [8.004, 10.217, 20.308], [6.151, 7.838, 24.715], [7.898, 1.297, 24.345], [4.4, 10.323, 22.958], [2.648, 3.956, 23.245], [8.211, 7.009, 15.123], [4.388, 2.124, 19.835], [1.142, 5.539, 17.411], [8.552, 1.818, 17.34], [6.148, 9.21, 23.243], [9.648, 9.213, 23.231], [5.609, 4.694, 19.106], [5.602, 1.117, 18.533], [2.0, 0.908, 19.837], [4.399, 6.543, 24.342], [2.642, 7.841, 24.712], [9.641, 2.592, 24.723], [7.894, 7.798, 22.752], [10.122, 5.109, 18.947], [2.538, 9.038, 20.895], [9.65, 5.403, 24.765], [4.398, 5.072, 22.952], [9.728, 9.175, 21.083], [9.649, 7.843, 24.702], [7.785, 3.869, 16.933], [4.395, 2.544, 22.762], [2.647, 9.209, 23.237], [10.191, 0.808, 15.378], [3.608, 6.698, 14.242], [1.267, 7.778, 16.013], [6.273, 2.905, 18.052], [6.017, 8.359, 19.123], [9.65, 0.148, 24.763], [6.149, 5.397, 24.765], [9.781, 3.748, 21.149], [7.139, 2.915, 15.337], [7.932, 2.926, 20.651], [2.644, 0.146, 24.766], [10.015, 3.705, 16.448], [7.898, 5.075, 22.95], [0.901, 7.797, 22.748], [6.146, 2.589, 24.716], [9.647, 3.96, 23.246], [3.896, 2.213, 14.868], [3.724, 4.604, 18.76], [3.664, 1.405, 17.617], [4.351, 4.468, 15.459], [5.311, 0.229, 16.222], [6.383, 5.32, 14.138], [0.455, 7.132, 19.087], [5.697, 6.555, 19.657], [1.089, 4.352, 16.207], [2.987, 3.665, 15.464], [1.074, 0.411, 12.427], [3.517, 6.961, 17.128], [8.358, 4.056, 18.983], [9.097, 9.767, 12.413], [3.824, 0.863, 15.948], [7.021, 10.154, 18.529], [4.611, 7.51, 13.368], [6.276, 5.231, 17.157], [2.122, 3.228, 16.731], [6.788, 1.333, 20.324], [1.865, 7.158, 17.418], [2.525, 5.693, 13.97], [3.955, 2.559, 21.219], [7.06, 6.775, 13.97], [10.057, 1.9, 16.695], [2.684, 9.847, 19.508], [6.61, 7.799, 17.125], [9.417, 8.793, 16.772], [2.501, 10.288, 15.601], [8.296, 7.48, 16.706], [9.669, 7.687, 20.147], [4.398, 9.707, 19.045], [0.778, 3.412, 19.115], [5.827, 7.683, 14.34], [1.824, 9.024, 18.155]]}, "structure_after_r2SCAN": {"cell_angstrom": [10.5, 10.5, 30.0], "elements": "O Si O O O Si Si Si Si O O Si O O Si O O Si O O O Si O O O O O Si Si Si O O O O O Si O Si O Si O O O Si Si O O O Si Si O O Si O Si O O O O O O Si O O Si O O O O O O Si Hf O O Hf O Hf O Hf O O Hf O Hf O O O O O Hf Hf Hf O O Hf O O O Hf O Hf O Hf O O O O Hf Hf Hf Hf O Hf O O O Hf O O O O O Hf O Hf O O O O Hf O O O O Hf O O O O O Hf O O O O O O O O Be Be O O O O V O Be O O O V Be Be Be V V O O O V V O O O O", "tags": "000101101000011110101101111000110100010111000001100111101000011001010111222211211122221111112221221122221111221112222112212122111112211121222211111111111111111111111111111111111", "positions_angstrom": [[9.705, 2.914, 5.309], [5.353, 4.503, 6.719], [2.316, 9.972, 5.833], [6.16, 3.762, 10.594], [0.91, 6.389, 7.649], [9.208, 6.191, 11.789], [5.078, 9.436, 11.559], [0.956, 6.766, 6.05], [1.542, 7.126, 11.682], [6.154, 0.969, 7.915], [7.594, 1.298, 5.747], [10.492, 2.656, 8.459], [0.578, 3.699, 7.363], [7.795, 8.635, 10.286], [4.99, 2.724, 11.042], [1.554, 7.243, 10.075], [2.201, 10.055, 10.182], [9.18, 1.547, 6.085], [5.282, 9.909, 10.002], [6.654, 5.392, 6.34], [1.064, 3.548, 11.645], [2.323, 9.983, 11.811], [1.204, 1.643, 8.837], [6.823, 8.778, 20.636], [8.026, 7.218, 12.431], [5.647, 2.1, 12.338], [9.142, 4.591, 12.049], [7.882, 5.614, 7.346], [3.874, 9.891, 6.37], [2.011, 6.292, 8.835], [0.087, 6.814, 12.298], [6.422, 6.32, 9.955], [5.508, 2.968, 6.202], [2.381, 5.752, 12.105], [10.183, 0.298, 5.736], [0.75, 9.684, 6.299], [4.953, 0.424, 5.667], [7.767, 7.182, 9.598], [9.308, 1.839, 7.684], [2.338, 4.378, 11.143], [10.164, 0.074, 10.209], [3.685, 3.612, 11.471], [0.666, 5.363, 5.227], [6.073, 1.426, 6.349], [3.725, 6.947, 6.532], [9.153, 5.271, 6.501], [5.13, 4.514, 8.34], [2.204, 4.849, 9.587], [9.977, 3.342, 11.389], [10.303, 4.247, 6.042], [4.221, 5.457, 6.075], [9.85, 3.33, 9.773], [0.986, 0.084, 9.258], [6.528, 9.654, 12.316], [6.315, 4.786, 9.41], [3.804, 10.355, 7.934], [9.504, 1.923, 12.011], [2.442, 7.147, 5.596], [4.506, 8.368, 6.295], [0.769, 9.697, 7.932], [0.193, 8.203, 5.833], [7.854, 8.864, 11.906], [4.691, 7.92, 11.885], [7.91, 7.113, 7.996], [4.909, 0.551, 8.884], [2.017, 8.48, 12.36], [7.689, 4.542, 8.567], [4.49, 1.842, 9.769], [3.37, 6.848, 8.129], [3.846, 10.369, 12.171], [9.073, 6.41, 10.201], [10.079, 0.414, 11.805], [1.316, 6.178, 23.974], [1.308, 2.176, 22.405], [1.316, 4.701, 22.59], [4.814, 0.924, 23.986], [9.783, 0.89, 20.169], [1.084, 9.393, 16.095], [3.066, 5.027, 24.406], [1.05, 1.812, 20.455], [0.88, 0.438, 17.382], [9.318, 5.58, 17.196], [6.564, 3.587, 22.88], [6.566, -0.224, 24.412], [1.312, 0.921, 23.985], [8.312, 9.954, 22.591], [6.651, 3.581, 20.622], [9.694, 5.773, 20.373], [2.148, 4.295, 14.551], [8.709, 7.78, 18.955], [5.935, 3.184, 14.034], [3.135, 2.528, 18.326], [8.314, 6.177, 23.976], [4.811, 7.424, 22.398], [1.314, 9.956, 22.584], [5.369, 6.004, 15.572], [3.063, 2.218, 24.36], [8.309, 2.177, 22.4], [2.984, 2.854, 20.706], [8.405, 9.824, 19.97], [6.567, 7.467, 24.353], [8.313, 0.925, 23.984], [4.815, 9.952, 22.597], [3.064, 3.585, 22.884], [8.484, 6.517, 14.844], [4.812, 1.732, 19.482], [1.526, 5.087, 17.179], [8.94, 1.419, 16.932], [6.564, 8.839, 22.881], [10.063, 8.842, 22.87], [5.994, 4.288, 18.762], [6.027, 0.735, 18.183], [2.414, 0.521, 19.469], [4.815, 6.172, 23.981], [3.058, 7.47, 24.351], [10.056, 2.221, 24.362], [8.31, 7.427, 22.391], [10.513, 4.666, 18.75], [2.951, 8.651, 20.544], [10.065, 5.032, 24.404], [4.813, 4.701, 22.59], [10.15, 8.809, 20.729], [10.064, 7.472, 24.341], [8.211, 3.509, 16.589], [4.811, 2.173, 22.401], [3.063, 8.838, 22.876], [10.606, 0.384, 15.043], [3.856, 6.415, 14.119], [1.62, 7.312, 15.746], [6.7, 2.509, 17.684], [6.379, 7.962, 18.828], [10.065, -0.223, 24.402], [6.564, 5.025, 24.404], [10.212, 3.381, 20.763], [7.526, 2.68, 14.944], [8.336, 2.523, 20.316], [3.06, -0.225, 24.405], [10.367, 3.312, 16.067], [8.314, 4.704, 22.588], [1.316, 7.426, 22.387], [6.561, 2.218, 24.355], [10.062, 3.589, 22.885], [4.184, 1.886, 14.587], [4.125, 4.173, 18.357], [4.08, 1.002, 17.259], [4.639, 4.117, 15.305], [5.704, -0.126, 15.758], [6.527, 5.086, 13.81], [0.853, 6.736, 18.776], [6.036, 6.148, 19.313], [1.4, 3.94, 15.932], [3.292, 3.285, 15.192], [1.102, 0.384, 12.392], [3.867, 6.609, 16.978], [8.77, 3.637, 18.647], [9.129, 9.731, 12.393], [4.196, 0.473, 15.586], [7.415, 9.743, 18.197], [4.803, 7.337, 13.311], [6.68, 4.856, 16.837], [2.4, 2.761, 16.407], [7.197, 0.939, 19.964], [2.18, 6.726, 17.182], [2.743, 5.464, 13.835], [4.374, 2.172, 20.866], [7.217, 6.531, 13.803], [10.467, 1.498, 16.341], [3.082, 9.451, 19.152], [6.993, 7.4, 16.87], [9.784, 8.343, 16.41], [2.882, 9.854, 15.274], [8.661, 7.032, 16.416], [10.078, 7.298, 19.846], [4.788, 9.314, 18.68], [1.161, 2.961, 18.772], [6.045, 7.449, 14.256], [2.176, 8.634, 17.846]]}, "run_times": ["melt and quench of 2 cells with the learned potential PET-MAD, 64 runs (177 atoms): 2,160 to 5,797 s each on 4 vCPUs (AMD EPYC, Intel Xeon).", "r²SCAN relaxation, 128 runs (177 atoms): 133 to 955 s each on 16 vCPUs (AMD EPYC, Intel Xeon).", "HSE06 single point, 4 runs (177 atoms): 702 to 1,275 s each on 16 vCPUs (AMD EPYC, Intel Xeon)."]}